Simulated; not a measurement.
{"material": "Al₀.₈₇₅Ga₀.₁₂₅As₀.₀₆₂₅Sb₀.₉₃₇₅/Hg₀.₀₆₂₅Zn₀.₉₃₇₅Te on GaSb(110)", "family": "junctions between semiconductors of different families", "design": {"substrate": "GaSb", "face": "110", "first": "Al0.875Ga0.125As0.0625Sb0.9375", "second": "Hg0.0625Zn0.9375Te"}, "junction": "Al₀.₈₇₅Ga₀.₁₂₅As₀.₀₆₂₅Sb₀.₉₃₇₅/Hg₀.₀₆₂₅Zn₀.₉₃₇₅Te on GaSb(110)", "substrate": "GaSb", "face": "110", "method": "VASP. Each layer is strained to the substrate's lattice and relaxed in r²SCAN+rVV10. Its band edges are HSE06's, plus the shift that spin–orbit coupling gives the valence edge in r²SCAN. A superlattice of the two, relaxed in r²SCAN, lines them up. An alloy's conduction edge is the centre of its lowest unfolded valley. Its valence edge comes from the centre of its cell's three top levels, split again by the standard three-band formula, with its parents' calculated splitting under this strain and the cell's own strength of spin–orbit coupling.", "check_against_measurements": {"summary": "Against 14 measured junctions between families, the barrier for holes missed by 0.38 eV on average and by up to 0.75. Ten have germanium or its tin alloy as one side, six of them from one laboratory, and all ten steps came out too large in size. Only two join a III–V to a II–VI, and both came out about 0.2 eV too small. The other two, with silicon and copper chloride, came out 0.6 eV too small, and silicon-rich layers were left out of these rules after that was seen. Ten were measured on (001), where the offset depends on the interface's make-up, and all were calculated on (110). Barriers for electrons missed by 0.34 on average, their changes were no better than predicting none, and the gaps weren't scored.", "properties": {"barrier for holes": {"bar": "missed, with values 0.38 eV off on average against a bar of 0.34, though its error in a change is 0.17 where predicting no change has 0.49", "least_change_taken_as_resolved": "0.65 eV"}}, "failed": {"barrier for electrons": "an error in a change of 0.34 eV, against a bar of 0.17 and 0.33 for predicting no change"}}, "limits": "The atoms are at rest and the interfaces abrupt. Each layer is taken as coherent and uniform, whether or not it could be grown so. This method's gaps are mostly too small, by up to about 0.3 eV in cubic III–V compounds, 0.5 in cubic II–VI ones and 0.9 in ZnO, so it can close a narrow gap that is really open. Real interfaces between families mix and dope each other, which is left out. Against the centre of the top levels in cells of 256 atoms, in r²SCAN without spin–orbit coupling, an alloy's valence edge was mostly within 0.04 eV, but up to 0.12 too low in alloys of very unlike anions, whose highest, partly localised level lay up to 0.18 above it. The small cell also mixes the valleys, so the conduction edge can lie 0.3 eV above the cell's lowest level, and is then uncertain by about 0.1.", "definition": "A barrier is the step in energy that a carrier meets in passing from the first layer into the second, as the mean of the superlattice's two interfaces. For electrons it is the second layer's conduction edge less the first's, and for holes the first layer's valence edge less the second's.", "barriers_eV": {"HSE06": {"electrons": -0.041, "holes": 0.446}, "HSE06 with spin–orbit coupling": {"electrons": -0.041, "holes": 0.373}}, "alignment_as_calculated": "of type II, with electrons in the second layer and holes in the first, whose edges lie 1.40 eV apart, though its smaller barrier is near enough to zero for the method's error to change the type", "first_layer": {"material": "Al0.875Ga0.125As0.0625Sb0.9375", "cell": "one special quasirandom structure of 32 atoms", "unstrained_a_by_Vegards_law_A": 6.127, "mean_strain_in_plane_percent": -0.29, "strain_along_growth_axis_percent": 0.2, "mean_tensile_stress_in_plane_GPa": -0.4, "mean_bond_lengths_A": {"Al–As": 2.512, "Al–Sb": 2.661, "Ga–Sb": 2.648}, "band_gap_eV": {"HSE06": 1.639, "HSE06 with spin–orbit coupling": 1.441}, "HSE06_valleys_above_conduction_edge_eV": {"Δ": [0.03, 0.02, 0.0], "X": [0.04, 0.04, 0.02], "L": [0.16, 0.16, 0.1, 0.12], "Γ": [0.39]}, "splitting_of_top_two_valence_bands_from_its_parents_under_this_strain_eV": 0.025, "small_cells_own_highest_level_above_the_valence_edge_eV": 0.001, "structure_before_relaxing": {"cell_A": [[8.639, 0.0, 0.0], [0.0, 12.218, 0.0], [0.0, 0.0, 8.68]], "symbols": ["Al", "As", "Al", "Sb", "Al", "Sb", "Ga", "Sb", "Al", "Sb", "Al", "Sb", "Al", "Sb", "Al", "Sb", "Al", "Sb", "Al", "Sb", "Al", "Sb", "Al", "Sb", "Al", "Sb", "Al", "Sb", "Ga", "Sb", "Al", "Sb"], "positions_A": [[0.0, 0.0, 1.085], [0.0, 1.527, 3.255], [2.16, 3.054, 3.255], [2.16, 4.582, 1.085], [0.0, 0.0, 5.425], [0.0, 1.527, 7.595], [2.16, 3.054, 7.595], [2.16, 4.582, 5.425], [0.0, 6.109, 1.085], [0.0, 7.636, 3.255], [2.16, 9.164, 3.255], [2.16, 10.691, 1.085], [0.0, 6.109, 5.425], [0.0, 7.636, 7.595], [2.16, 9.164, 7.595], [2.16, 10.691, 5.425], [4.32, 0.0, 1.085], [4.32, 1.527, 3.255], [6.48, 3.054, 3.255], [6.48, 4.582, 1.085], [4.32, 0.0, 5.425], [4.32, 1.527, 7.595], [6.48, 3.054, 7.595], [6.48, 4.582, 5.425], [4.32, 6.109, 1.085], [4.32, 7.636, 3.255], [6.48, 9.164, 3.255], [6.48, 10.691, 1.085], [4.32, 6.109, 5.425], [4.32, 7.636, 7.595], [6.48, 9.164, 7.595], [6.48, 10.691, 5.425]]}, "structure_after_relaxing": {"cell_A": [[8.639, 0.0, 0.0], [0.0, 12.218, 0.0], [0.0, 0.0, 8.683]], "symbols": ["Al", "As", "Al", "Sb", "Al", "Sb", "Ga", "Sb", "Al", "Sb", "Al", "Sb", "Al", "Sb", "Al", "Sb", "Al", "Sb", "Al", "Sb", "Al", "Sb", "Al", "Sb", "Al", "Sb", "Al", "Sb", "Ga", "Sb", "Al", "Sb"], "positions_A": [[0.003, 0.094, 1.19], [-0.0, 1.528, 3.258], [2.055, 2.968, 3.258], [2.143, 4.54, 1.1], [0.003, 0.096, 5.321], [0.008, 1.526, 7.595], [2.156, 3.06, 7.594], [2.149, 4.55, 5.414], [0.002, 6.104, 1.082], [0.002, 7.631, 3.255], [2.162, 9.165, 3.259], [2.14, 10.715, 1.102], [0.001, 6.109, 5.43], [-0.0, 7.637, 7.598], [2.147, 9.19, 7.594], [2.137, 10.719, 5.409], [4.316, 0.007, 1.09], [4.32, 1.535, 3.257], [6.584, 2.97, 3.259], [6.497, 4.548, 1.109], [4.316, 0.007, 5.422], [4.312, 1.533, 7.597], [6.483, 3.061, 7.597], [6.491, 4.556, 5.407], [4.318, 6.076, 1.097], [4.319, 7.621, 3.261], [6.478, 9.167, 3.258], [6.499, 10.72, 1.1], [4.318, 6.079, 5.412], [4.32, 7.625, 7.589], [6.492, 9.191, 7.594], [6.502, 10.723, 5.411]]}}, "second_layer": {"material": "Hg0.0625Zn0.9375Te", "cell": "one special quasirandom structure of 32 atoms", "unstrained_a_by_Vegards_law_A": 6.115, "mean_strain_in_plane_percent": -0.1, "strain_along_growth_axis_percent": 0.04, "mean_tensile_stress_in_plane_GPa": -0.1, "mean_bond_lengths_A": {"Hg–Te": 2.785, "Zn–Te": 2.638}, "band_gap_eV": {"HSE06": 2.044, "HSE06 with spin–orbit coupling": 1.774}, "HSE06_valleys_above_conduction_edge_eV": {"Γ": [0.0], "L": [0.49, 0.5, 0.48, 0.48], "Δ": [0.85, 0.85, 0.84], "X": [0.9, 0.9, 0.9]}, "splitting_of_top_two_valence_bands_from_its_parents_under_this_strain_eV": 0.007, "small_cells_own_highest_level_above_the_valence_edge_eV": 0.002, "structure_before_relaxing": {"cell_A": [[8.639, 0.0, 0.0], [0.0, 12.218, 0.0], [0.0, 0.0, 8.653]], "symbols": ["Hg", "Te", "Zn", "Te", "Zn", "Te", "Zn", "Te", "Zn", "Te", "Zn", "Te", "Zn", "Te", "Zn", "Te", "Zn", "Te", "Zn", "Te", "Zn", "Te", "Zn", "Te", "Zn", "Te", "Zn", "Te", "Zn", "Te", "Zn", "Te"], "positions_A": [[0.0, 0.0, 1.082], [0.0, 1.527, 3.245], [2.16, 3.054, 3.245], [2.16, 4.582, 1.082], [0.0, 0.0, 5.408], [0.0, 1.527, 7.571], [2.16, 3.054, 7.571], [2.16, 4.582, 5.408], [0.0, 6.109, 1.082], [0.0, 7.636, 3.245], [2.16, 9.164, 3.245], [2.16, 10.691, 1.082], [0.0, 6.109, 5.408], [0.0, 7.636, 7.571], [2.16, 9.164, 7.571], [2.16, 10.691, 5.408], [4.32, 0.0, 1.082], [4.32, 1.527, 3.245], [6.48, 3.054, 3.245], [6.48, 4.582, 1.082], [4.32, 0.0, 5.408], [4.32, 1.527, 7.571], [6.48, 3.054, 7.571], [6.48, 4.582, 5.408], [4.32, 6.109, 1.082], [4.32, 7.636, 3.245], [6.48, 9.164, 3.245], [6.48, 10.691, 1.082], [4.32, 6.109, 5.408], [4.32, 7.636, 7.571], [6.48, 9.164, 7.571], [6.48, 10.691, 5.408]]}, "structure_after_relaxing": {"cell_A": [[8.639, 0.0, 0.0], [0.0, 12.218, 0.0], [0.0, 0.0, 8.652]], "symbols": ["Hg", "Te", "Zn", "Te", "Zn", "Te", "Zn", "Te", "Zn", "Te", "Zn", "Te", "Zn", "Te", "Zn", "Te", "Zn", "Te", "Zn", "Te", "Zn", "Te", "Zn", "Te", "Zn", "Te", "Zn", "Te", "Zn", "Te", "Zn", "Te"], "positions_A": [[0.0, 0.003, 1.086], [-0.0, 1.626, 3.349], [2.184, 3.085, 3.263], [2.162, 4.584, 1.086], [-0.0, -0.003, 5.406], [0.0, 1.621, 7.471], [2.184, 3.082, 7.566], [2.173, 4.607, 5.414], [0.0, 6.108, 1.076], [0.0, 7.63, 3.243], [2.168, 9.136, 3.266], [2.26, 10.594, 1.08], [-0.0, 6.11, 5.403], [-0.0, 7.631, 7.566], [2.169, 9.136, 7.543], [2.158, 10.691, 5.405], [4.32, 0.003, 1.078], [4.32, 1.527, 3.241], [6.455, 3.085, 3.263], [6.478, 4.584, 1.086], [4.32, -0.0, 5.402], [4.32, 1.525, 7.57], [6.456, 3.082, 7.566], [6.467, 4.607, 5.414], [4.32, 6.109, 1.077], [4.32, 7.612, 3.253], [6.471, 9.136, 3.266], [6.379, 10.594, 1.08], [4.32, 6.111, 5.403], [4.32, 7.613, 7.555], [6.471, 9.136, 7.543], [6.482, 10.691, 5.405]]}}, "superlattice_before_relaxing": {"cell_A": [[8.639, 0.0, 0.0], [0.0, 12.218, 0.0], [0.0, 0.0, 34.668]], "symbols": ["Al", "As", "Al", "Sb", "Al", "Sb", "Ga", "Sb", "Al", "Sb", "Al", "Sb", "Al", "Sb", "Al", "Sb", "Al", "Sb", "Al", "Sb", "Al", "Sb", "Al", "Sb", "Al", "Sb", "Al", "Sb", "Ga", "Sb", "Al", "Sb", "Al", "As", "Al", "Sb", "Al", "Sb", "Ga", "Sb", "Al", "Sb", "Al", "Sb", "Al", "Sb", "Al", "Sb", "Al", "Sb", "Al", "Sb", "Al", "Sb", "Al", "Sb", "Al", "Sb", "Al", "Sb", "Ga", "Sb", "Al", "Sb", "Hg", "Te", "Zn", "Te", "Zn", "Te", "Zn", "Te", "Zn", "Te", "Zn", "Te", "Zn", "Te", "Zn", "Te", "Zn", "Te", "Zn", "Te", "Zn", "Te", "Zn", "Te", "Zn", "Te", "Zn", "Te", "Zn", "Te", "Zn", "Te", "Hg", "Te", "Zn", "Te", "Zn", "Te", "Zn", "Te", "Zn", "Te", "Zn", "Te", "Zn", "Te", "Zn", "Te", "Zn", "Te", "Zn", "Te", "Zn", "Te", "Zn", "Te", "Zn", "Te", "Zn", "Te", "Zn", "Te", "Zn", "Te"], "positions_A": [[0.003, 0.094, 1.19], [8.639, 1.528, 3.258], [2.055, 2.968, 3.258], [2.143, 4.54, 1.1], [0.003, 0.096, 5.321], [0.008, 1.526, 7.595], [2.156, 3.06, 7.594], [2.149, 4.55, 5.414], [0.002, 6.104, 1.082], [0.002, 7.631, 3.255], [2.162, 9.165, 3.259], [2.14, 10.715, 1.102], [0.001, 6.109, 5.43], [8.639, 7.637, 7.598], [2.147, 9.19, 7.594], [2.137, 10.719, 5.409], [4.316, 0.007, 1.09], [4.32, 1.535, 3.257], [6.584, 2.97, 3.259], [6.497, 4.548, 1.109], [4.316, 0.007, 5.422], [4.312, 1.533, 7.597], [6.483, 3.061, 7.597], [6.491, 4.556, 5.407], [4.318, 6.076, 1.097], [4.319, 7.621, 3.261], [6.478, 9.167, 3.258], [6.499, 10.72, 1.1], [4.318, 6.079, 5.412], [4.32, 7.625, 7.589], [6.492, 9.191, 7.594], [6.502, 10.723, 5.411], [0.003, 0.094, 9.873], [8.639, 1.528, 11.94], [2.055, 2.968, 11.941], [2.143, 4.54, 9.782], [0.003, 0.096, 14.003], [0.008, 1.526, 16.277], [2.156, 3.06, 16.277], [2.149, 4.55, 14.096], [0.002, 6.104, 9.765], [0.002, 7.631, 11.938], [2.162, 9.165, 11.941], [2.14, 10.715, 9.785], [0.001, 6.109, 14.113], [8.639, 7.637, 16.281], [2.147, 9.19, 16.277], [2.137, 10.719, 14.092], [4.316, 0.007, 9.773], [4.32, 1.535, 11.939], [6.584, 2.97, 11.942], [6.497, 4.548, 9.792], [4.316, 0.007, 14.105], [4.312, 1.533, 16.28], [6.483, 3.061, 16.279], [6.491, 4.556, 14.089], [4.318, 6.076, 9.78], [4.319, 7.621, 11.944], [6.478, 9.167, 11.941], [6.499, 10.72, 9.782], [4.318, 6.079, 14.095], [4.32, 7.625, 16.271], [6.492, 9.191, 16.276], [6.502, 10.723, 14.094], [0.0, 0.003, 18.451], [8.639, 1.626, 20.715], [2.184, 3.085, 20.628], [2.162, 4.584, 18.452], [0.0, 12.215, 22.771], [0.0, 1.621, 24.836], [2.184, 3.082, 24.931], [2.173, 4.607, 22.779], [0.0, 6.108, 18.442], [0.0, 7.63, 20.608], [2.168, 9.136, 20.631], [2.26, 10.594, 18.445], [8.639, 6.11, 22.768], [0.0, 7.631, 24.931], [2.169, 9.136, 24.909], [2.158, 10.691, 22.77], [4.32, 0.003, 18.443], [4.32, 1.527, 20.606], [6.455, 3.085, 20.628], [6.478, 4.584, 18.452], [4.32, 12.218, 22.767], [4.32, 1.525, 24.935], [6.456, 3.082, 24.931], [6.467, 4.607, 22.779], [4.32, 6.109, 18.442], [4.32, 7.612, 20.619], [6.471, 9.136, 20.631], [6.379, 10.594, 18.445], [4.32, 6.111, 22.768], [4.32, 7.613, 24.92], [6.471, 9.136, 24.909], [6.482, 10.691, 22.77], [0.0, 0.003, 27.102], [8.639, 1.626, 29.366], [2.184, 3.085, 29.279], [2.162, 4.584, 27.103], [0.0, 12.215, 31.422], [0.0, 1.621, 33.487], [2.184, 3.082, 33.582], [2.173, 4.607, 31.431], [0.0, 6.108, 27.093], [0.0, 7.63, 29.259], [2.168, 9.136, 29.283], [2.26, 10.594, 27.097], [8.639, 6.11, 31.42], [0.0, 7.631, 33.582], [2.169, 9.136, 33.56], [2.158, 10.691, 31.422], [4.32, 0.003, 27.094], [4.32, 1.527, 29.258], [6.455, 3.085, 29.279], [6.478, 4.584, 27.103], [4.32, 12.218, 31.419], [4.32, 1.525, 33.587], [6.456, 3.082, 33.582], [6.467, 4.607, 31.431], [4.32, 6.109, 27.093], [4.32, 7.612, 29.27], [6.471, 9.136, 29.283], [6.379, 10.594, 27.097], [4.32, 6.111, 31.42], [4.32, 7.613, 33.572], [6.471, 9.136, 33.56], [6.482, 10.691, 31.422]]}, "superlattice_after_relaxing": {"cell_A": [[8.639, 0.0, 0.0], [0.0, 12.218, 0.0], [0.0, 0.0, 34.668]], "symbols": ["Al", "As", "Al", "Sb", "Al", "Sb", "Ga", "Sb", "Al", "Sb", "Al", "Sb", "Al", "Sb", "Al", "Sb", "Al", "Sb", "Al", "Sb", "Al", "Sb", "Al", "Sb", "Al", "Sb", "Al", "Sb", "Ga", "Sb", "Al", "Sb", "Al", "As", "Al", "Sb", "Al", "Sb", "Ga", "Sb", "Al", "Sb", "Al", "Sb", "Al", "Sb", "Al", "Sb", "Al", "Sb", "Al", "Sb", "Al", "Sb", "Al", "Sb", "Al", "Sb", "Al", "Sb", "Ga", "Sb", "Al", "Sb", "Hg", "Te", "Zn", "Te", "Zn", "Te", "Zn", "Te", "Zn", "Te", "Zn", "Te", "Zn", "Te", "Zn", "Te", "Zn", "Te", "Zn", "Te", "Zn", "Te", "Zn", "Te", "Zn", "Te", "Zn", "Te", "Zn", "Te", "Zn", "Te", "Hg", "Te", "Zn", "Te", "Zn", "Te", "Zn", "Te", "Zn", "Te", "Zn", "Te", "Zn", "Te", "Zn", "Te", "Zn", "Te", "Zn", "Te", "Zn", "Te", "Zn", "Te", "Zn", "Te", "Zn", "Te", "Zn", "Te", "Zn", "Te"], "positions_A": [[0.002, 0.115, 1.266], [8.641, 1.611, 3.265], [2.057, 3.053, 3.253], [2.142, 4.578, 1.075], [0.005, 0.166, 5.31], [0.009, 1.609, 7.565], [2.16, 3.138, 7.587], [2.15, 4.626, 5.409], [0.002, 6.127, 1.091], [0.003, 7.711, 3.224], [2.165, 9.249, 3.245], [2.136, 10.763, 1.075], [0.003, 6.187, 5.404], [8.641, 7.71, 7.581], [2.15, 9.262, 7.588], [2.14, 10.79, 5.405], [4.322, 0.024, 1.107], [4.322, 1.616, 3.229], [6.587, 3.056, 3.249], [6.502, 4.577, 1.07], [4.318, 0.081, 5.398], [4.315, 1.606, 7.579], [6.483, 3.14, 7.589], [6.493, 4.633, 5.4], [4.322, 6.083, 1.146], [4.321, 7.702, 3.248], [6.479, 9.25, 3.251], [6.507, 10.762, 1.078], [4.319, 6.152, 5.39], [4.321, 7.698, 7.565], [6.493, 9.262, 7.589], [6.503, 10.796, 5.41], [0.004, 0.164, 9.818], [8.64, 1.599, 11.864], [2.056, 3.035, 11.922], [2.146, 4.62, 9.774], [0.001, 0.166, 13.904], [-0.006, 1.701, 16.07], [2.207, 3.1, 16.196], [2.156, 4.644, 14.061], [0.003, 6.183, 9.755], [0.003, 7.707, 11.934], [2.159, 9.252, 11.945], [2.141, 10.789, 9.777], [-0.003, 6.197, 14.121], [8.637, 7.659, 16.326], [2.164, 9.167, 16.229], [2.137, 10.797, 14.111], [4.318, 0.079, 9.756], [4.321, 1.601, 11.929], [6.585, 3.039, 11.93], [6.497, 4.626, 9.786], [4.32, 0.087, 14.106], [4.321, 1.545, 16.327], [6.43, 3.141, 16.251], [6.482, 4.643, 14.07], [4.32, 6.157, 9.754], [4.319, 7.718, 11.901], [6.483, 9.251, 11.943], [6.501, 10.793, 9.775], [4.32, 6.164, 14.029], [4.316, 7.618, 16.236], [6.469, 9.166, 16.233], [6.503, 10.795, 14.113], [-0.006, 0.078, 18.217], [8.637, 1.494, 20.683], [2.163, 2.979, 20.629], [2.158, 4.534, 18.47], [-0.003, 12.13, 22.783], [-0.001, 1.527, 24.86], [2.176, 2.997, 24.929], [2.166, 4.519, 22.776], [0.015, 6.107, 18.407], [-0.001, 7.544, 20.641], [2.165, 9.043, 20.656], [2.234, 10.562, 18.488], [8.638, 6.028, 22.798], [-0.0, 7.55, 24.955], [2.168, 9.056, 24.927], [2.158, 10.608, 22.787], [4.301, -0.005, 18.414], [4.314, 1.443, 20.638], [6.468, 2.97, 20.649], [6.475, 4.558, 18.5], [4.316, 12.139, 22.796], [4.319, 1.446, 24.955], [6.461, 2.996, 24.931], [6.467, 4.523, 22.783], [4.298, 6.121, 18.37], [4.316, 7.526, 20.63], [6.469, 9.043, 20.652], [6.385, 10.569, 18.487], [4.314, 6.029, 22.789], [4.319, 7.526, 24.947], [6.47, 9.056, 24.926], [6.475, 10.607, 22.785], [0.001, -0.06, 27.164], [8.642, 1.546, 29.452], [2.183, 3.012, 29.289], [2.159, 4.497, 27.107], [0.003, 12.113, 31.51], [0.002, 1.492, 33.64], [2.161, 3.056, 33.647], [2.172, 4.524, 31.447], [0.001, 6.024, 27.114], [0.002, 7.55, 29.269], [2.172, 9.05, 29.282], [2.261, 10.52, 27.11], [8.642, 6.023, 31.419], [0.002, 7.617, 33.549], [2.152, 9.201, 33.665], [2.166, 10.604, 31.416], [4.321, -0.07, 27.118], [4.322, 1.458, 29.27], [6.461, 3.012, 29.288], [6.482, 4.497, 27.108], [4.323, 12.125, 31.408], [4.321, 1.491, 33.542], [6.482, 3.056, 33.643], [6.473, 4.525, 31.445], [4.32, 6.021, 27.125], [4.321, 7.521, 29.305], [6.47, 9.05, 29.282], [6.379, 10.52, 27.11], [4.322, 6.04, 31.48], [4.322, 7.622, 33.618], [6.492, 9.201, 33.667], [6.479, 10.604, 31.417]]}, "run_times": ["r²SCAN+rVV10 relaxation of a strained layer in VASP, 2 runs (32 atoms): 1,311 to 1,593 s each on 16 vCPUs (AMD EPYC).", "r²SCAN and HSE06 levels of a strained layer in VASP, 2 runs (32 atoms): 782 to 2,347 s each on 16 vCPUs (AMD EPYC).", "r²SCAN levels of a strained layer, without and with spin–orbit coupling, in VASP, 2 runs (32 atoms): 543 to 1,407 s each on 16 vCPUs (AMD EPYC).", "r²SCAN relaxation of the superlattice in VASP (128 atoms): 2,962 s on 60 vCPUs (AMD EPYC)."]}